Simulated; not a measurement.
{"formula": "CuMnO3", "space_group": "P-1", "property": "infrared spectrum", "method": {"name": "PBEsol+U (U = 7 eV on Cu and 3.9 eV on Mn), from the harmonic vibrations at Γ and the Born charges", "program": "dft", "known_error": "In our tests of r²SCAN on 200 measured infrared and Raman lines of 41 crystals, half of the frequencies were within 1.6% and nine in ten within 7%, soft ones worst, but no intensity was compared with a measurement; none of those tests was on a magnet or was in PBEsol+U."}, "notes": ["By symmetry, the optical modes are 15Ag, seen in Raman spectra alone; and 12Au, seen in infrared spectra alone.", "Only a few kinds of bond are examined in naming a mode's motion, so it may also stretch others.", "The lines are at their harmonic, transverse frequencies. Stability away from Γ wasn't calculated. Intensities are areas, averaged over directions and for a mole of the formula as it's written. A relative one has the largest as 100, and is null where symmetry forbids the line. Only the main shares of the kinetic energy are given.", "The remaining notes are on the crystal's structure and ground state.", "r²SCAN binds monovalent Cu in oxides too weakly against divalent Cu and the metal, by about 0.1 eV for each Cu atom in our test against measurement. So it makes Cu₂O unstable against CuO and Cu, though the real one is stable.", "r²SCAN+U can choose the wrong magnetic order, or give one to a crystal that really has none."], "caution": "Some of these results are doubtful; see the notes after them.", "structure": {"cell": {"a": 4.806, "b": 4.93, "c": 5.175, "alpha": 65.58, "beta": 88.4, "gamma": 62.39}, "sites": [["Cu", "2i", 0.141, 0.2243, 0.4364], ["Mn", "2i", 0.3421, 0.8131, 0.0248], ["O", "2i", 0.0477, 0.002, 0.2417], ["O", "2i", 0.2947, 0.255, 0.7754], ["O", "2i", 0.4185, 0.3628, 0.2213]], "relaxed_in": "r²SCAN+U (U = 1.7 eV on Mn)", "starting_structure": "a calculated one from the Materials Project"}, "values": {"infrared_active_lines": 12, "strongest_line_cm-1": 499, "its_intensity_km_per_mol": 977, "total_intensity_km_per_mol": 3821, "highest_polar_longitudinal_frequency_cm-1": 681, "lines": [{"frequency_cm-1": 140, "symmetry": "Ag", "relative_intensity": null, "raman_active": true, "kinetic_energy": "Cu 93%"}, {"frequency_cm-1": 156, "symmetry": "Au", "relative_intensity": 8, "raman_active": false, "kinetic_energy": "Cu 61%, Mn 23%, O 16%"}, {"frequency_cm-1": 203, "symmetry": "Ag", "relative_intensity": null, "raman_active": true, "kinetic_energy": "Cu 92%"}, {"frequency_cm-1": 213, "symmetry": "Ag", "relative_intensity": null, "raman_active": true, "kinetic_energy": "Cu 79%, O 16%"}, {"frequency_cm-1": 244, "symmetry": "Au", "relative_intensity": 3, "raman_active": false, "kinetic_energy": "Cu 55%, Mn 35%"}, {"frequency_cm-1": 270, "symmetry": "Ag", "relative_intensity": null, "raman_active": true, "kinetic_energy": "Mn 74%, O 18%"}, {"frequency_cm-1": 275, "symmetry": "Au", "relative_intensity": 15, "raman_active": false, "kinetic_energy": "Cu 45%, O 41%"}, {"frequency_cm-1": 281, "symmetry": "Ag", "relative_intensity": null, "raman_active": true, "kinetic_energy": "O 71%, Mn 16%"}, {"frequency_cm-1": 314, "symmetry": "Ag", "relative_intensity": null, "raman_active": true, "kinetic_energy": "O 95%"}, {"frequency_cm-1": 345, "symmetry": "Au", "relative_intensity": 6, "raman_active": false, "kinetic_energy": "O 68%, Mn 19%"}, {"frequency_cm-1": 380, "symmetry": "Ag", "relative_intensity": null, "raman_active": true, "kinetic_energy": "Mn 65%, O 34%"}, {"frequency_cm-1": 385, "symmetry": "Au", "relative_intensity": 6, "raman_active": false, "kinetic_energy": "O 91%"}, {"frequency_cm-1": 397, "symmetry": "Ag", "relative_intensity": null, "raman_active": true, "kinetic_energy": "Mn 81%"}, {"frequency_cm-1": 405, "symmetry": "Au", "relative_intensity": 0, "raman_active": false, "kinetic_energy": "O 95%", "motion": "stretches Cu–O"}, {"frequency_cm-1": 418, "symmetry": "Ag", "relative_intensity": null, "raman_active": true, "kinetic_energy": "O 73%, Mn 24%"}, {"frequency_cm-1": 487, "symmetry": "Ag", "relative_intensity": null, "raman_active": true, "kinetic_energy": "O 94%", "motion": "stretches Mn–O"}, {"frequency_cm-1": 495, "symmetry": "Ag", "relative_intensity": null, "raman_active": true, "kinetic_energy": "O 99%", "motion": "stretches Mn–O"}, {"frequency_cm-1": 497, "symmetry": "Au", "relative_intensity": 61, "raman_active": false, "kinetic_energy": "O 73%, Mn 24%", "motion": "stretches Mn–O and Cu–O"}, {"frequency_cm-1": 499, "symmetry": "Au", "relative_intensity": 100, "raman_active": false, "kinetic_energy": "O 78%, Mn 21%", "motion": "stretches Mn–O"}, {"frequency_cm-1": 530, "symmetry": "Au", "relative_intensity": 61, "raman_active": false, "kinetic_energy": "O 86%", "motion": "stretches Mn–O"}, {"frequency_cm-1": 535, "symmetry": "Ag", "relative_intensity": null, "raman_active": true, "kinetic_energy": "O 90%", "motion": "stretches Mn–O"}, {"frequency_cm-1": 549, "symmetry": "Au", "relative_intensity": 64, "raman_active": false, "kinetic_energy": "O 77%, Mn 20%", "motion": "stretches Mn–O and Cu–O"}, {"frequency_cm-1": 594, "symmetry": "Ag", "relative_intensity": null, "raman_active": true, "kinetic_energy": "O 94%", "motion": "stretches Mn–O and Cu–O"}, {"frequency_cm-1": 607, "symmetry": "Au", "relative_intensity": 12, "raman_active": false, "kinetic_energy": "O 98%", "motion": "stretches Mn–O"}, {"frequency_cm-1": 613, "symmetry": "Au", "relative_intensity": 53, "raman_active": false, "kinetic_energy": "O 82%, Mn 17%", "motion": "stretches Mn–O and Cu–O"}, {"frequency_cm-1": 623, "symmetry": "Ag", "relative_intensity": null, "raman_active": true, "kinetic_energy": "O 95%", "motion": "stretches Mn–O and Cu–O"}, {"frequency_cm-1": 679, "symmetry": "Ag", "relative_intensity": null, "raman_active": true, "kinetic_energy": "O 98%", "motion": "stretches Cu–O and Mn–O"}]}, "ground_state": {"method": "r²SCAN+U", "program": "dft", "energy_above_hull_meV_per_atom": 11, "magnetic_order": "ferrimagnetic"}, "notes_on_the_results": {"notes": ["In r²SCAN+U the gap is under 0.3 eV, so the crystal was relaxed again in PBEsol+U, with a U of 7 eV on Cu and 3.9 eV on Mn. These results are for that crystal, and the structure that is given is the one from which it began. The new cell is 0.5% larger, and its gap on the k-mesh is 0.64 eV.", "The Born charges, as means over directions and each element's atoms, are 2.33 for Cu, 3.77 for Mn and −2.03 for O. A line's dipole needn't follow from the mean Born charges, since their principal values run from 1.64 to 2.96 for Cu, from 2.66 to 4.42 for Mn and from −3.32 to −0.65 for O.", "The remaining notes are on the crystal's structure and ground state.", "The crystal's relaxation began in space group R-3 with 10 atoms in the primitive cell, and didn't keep that symmetry.", "The gap depends on the magnetic order: on the k-points of the final runs in r²SCAN+U, an order with opposed spins at +17.7 meV per Cu or Mn atom has a gap about 0.5 eV wider than the given order's.", "The crystal has moments on Cu, which has no U, and in our tests on such compounds so narrow a gap in r²SCAN+U was typically a seventh of HSE06's."]}, "run_times": {"this_property": ["PBEsol+U single point, 4 runs (20 atoms, spin-polarised): from 9 s (24 k-points, light settings) to 29 s (60 k-points) on 4 vCPUs (Intel Xeon), summing to 77 s.", "PBEsol+U single point, 2 runs (spin-polarised): 13 s (10 atoms, 432 k-points) and 15 s (20 atoms, 192 k-points) on 16 vCPUs (AMD EPYC).", "PBEsol+U search for the lowest filling of the orbitals, 2 runs (20 atoms, 18 k-points, spin-polarised, light settings): 19 to 20 s each on 4 vCPUs (Intel Xeon).", "PBEsol+U relaxation (20 atoms, 100 k-points, spin-polarised, 7 steps): 21 s on 16 vCPUs (AMD EPYC).", "PBEsol+U single point with band energies, 3 runs (10 atoms, 432 k-points, spin-polarised): from 10 s (bands at 38 k-points) to 43 s (bands at 658 k-points) on 16 vCPUs, summing to 70 s.", "PBEsol+U DFPT Γ-point phonons, permittivity and Born charges with their ground state (10 atoms, 432 k-points, further k-points of its own for the field's response, spin-polarised): 1.9 min on 16 vCPUs (AMD EPYC).", "Together these used 70 vCPU-minutes."]}}